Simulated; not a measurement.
{"formula": "SrAu10Sn", "space_group": "Pmmm", "property": "orbital make-up of the electronic states", "method": {"name": "r²SCAN, with Löwdin's projections of the states", "program": "our DFT code", "known_error": "In our tests on 61 crystals, our DFT code and VASP agreed within 0.05 eV on a centre and 1 point on a share nine times in ten, but another choice of orbitals often changes a share by 10 to 60% of itself, and typically moves a centre by 0.1 eV, or by 0.3 for an early metal's d and 0.7 for a metal's p."}, "notes": ["Our DFT code projects the states on free atoms' orbitals, made orthogonal by Löwdin's method, and our own script averages over energy, so counts and shares are approximate.", "A shell's centre is the mean energy of the middle 80% of its filled states, over all its element's atoms, and its marks are the means around their 10% and 90% points. Its count includes its share of the bonds, so a formally empty shell has one too.", "Energies are from the Fermi level, and states are counted down to −12 eV, or −17 for Sn 5s and Sn 5p. A shell may have gaps between its marks, so its centre is a mean and needn't be a level. Weight in a distant band can pull a mark far out, and the centre too.", "Densities of states are of both spins, and are converged to about 5%, except beside narrow peaks and in dips. Those at the Fermi level are averaged over about 0.1 eV, so beside a steep edge they take in its tail.", "The empty d shell of Sr is projected on for the shares, and not for the counts.", "The d shell of Sr is wide enough to take in part of the neighbours' states, so its weight at the Fermi level can be too high.", "These states are calculated without spin–orbit coupling, which would split Au 5d and Sn 5p."], "caution": "Some of these results are doubtful; see the notes after them.", "values": {"filled_shells": {"Au 5d": {"electrons_per_atom": 9.8, "centre_eV": -4.43, "lower_mark_eV": -6.3, "upper_mark_eV": -2.6}, "Sn 5s": {"electrons_per_atom": 1.9, "centre_eV": -6.61, "lower_mark_eV": -8.9, "upper_mark_eV": -2.3}, "Sn 5p": {"electrons_per_atom": 2.5, "centre_eV": -2.97, "lower_mark_eV": -6.5, "upper_mark_eV": -0.2}}, "states_at_the_fermi_level_per_eV_per_atom": 0.37, "mean_states_per_eV_per_atom_in_ranges_from_the_fermi_level": {"−1.5 to 0 eV": 0.29, "−0.3 to 0 eV": 0.37, "0 to 0.3 eV": 0.37, "0 to 1.5 eV": 0.35}, "shares_at_the_fermi_level_percent": {"Sn 5p": 28, "Au 5d": 23, "Sr 4d": 7, "Sn 5s": 1, "the rest": 41}, "states_at_the_fermi_level_per_eV_per_atom_of_its_element": {"Sr 4d": 0.32, "Au 5d": 0.1, "Sn 5s": 0.067, "Sn 5p": 1.24}}, "structure": {"cell": {"a": 4.64, "b": 5.63, "c": 9.643}, "sites": [["Sr", "1a", 0, 0, 0], ["Au", "1d", 0.5, 0, 0.5], ["Au", "1f", 0.5, 0.5, 0], ["Au", "2q", 0, 0, 0.3405], ["Au", "2r", 0, 0.5, 0.185], ["Au", "4v", 0.5, 0.2445, 0.2441], ["Sn", "1g", 0, 0.5, 0.5]], "relaxed_in": "r²SCAN", "starting_structure": "a calculated one from the Alexandria database"}, "ground_state": {"method": "r²SCAN", "program": "our DFT code", "energy_above_hull_meV_per_atom": 60, "magnetic_order": "none"}, "notes_on_the_results": {"notes": ["Within 1.5 eV of the Fermi level the density of states, per eV and atom and averaged over about 0.1 eV, is highest (0.39) at +1.05 eV. Within 1.5 eV of the Fermi level it is lowest (0.21) at the lower end of that range.", "The rest of the states lies in shells that aren't named, such as most elements' outer s, or in no orbital, as between the atoms. At the Fermi level it is so large that the named shells are a poor description. Most metals' empty p shells aren't projected on, so their neighbours' counts and shares take in part of that weight."]}, "run_times": {"this_property": ["Our DFT code, r²SCAN single point with density of states, 2 runs (12 atoms, 224 k-points, 1,176-point k-mesh for the density of states): 25 to 29 s each on 16 vCPUs (AMD EPYC).", "Of these, the runs added for the analysis of the shells (methods run: r²SCAN) used 6.7 vCPU-minutes.", "Of these, the runs added for the analysis of the Fermi level (methods run: r²SCAN) used 7.7 vCPU-minutes.", "A calculation may also rest on runs that weren't added for it."]}}